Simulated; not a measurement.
{"series": "About 7.5 foreign atoms per nm² between two crystals of B2 RuSi(110)", "what_changes": "their element", "about": "These values are gathered from the members' own records, and the series may have further members that aren't given here. A pair of members is compared in the methods that have both. The methods disagree on it if two put it in opposite orders, each by more than any stated margin, and it's otherwise too close to tell if one is within that margin. Signs are counted likewise. A percentage is null where the mean size is within the margin. Agreement between methods doesn't show that they're right.", "quantities": [{"quantity": "the specific resistance at 300 K, in fΩ m²", "methods_and_checks": ["Landauer transmission at zero bias between perfect leads, by plane-wave DFT, with every method on one structure. The value is 1/G − (1/G₁ + 1/G₂)/2, where G₁ and G₂ are the ballistic conductances of the two leads alone. A join with foreign atoms is in the lowest form that was found with the conductors' faces free to rearrange, and not as a process would leave it. Leads of one conductor are aligned or twinned, so their clean join has no ordinary grain boundary and little or no resistance, whereas two conductors' has its own. Its values can differ twofold between nearly tied forms, or between repeats. This method missed its lab check. On sharp joins of 27 pairs of elemental metals, the main method differed from the resistances measured in cold, mostly sputtered multilayers by a factor of 1.8 on average, with 16 too high, and several off by over threefold. A magnet counted by a quarter of the sum of its two spins' resistances. Without the 4 pairs that mix most in those samples the mean factor was 1.6. Where two pairs' measurements differ by over 75%, it ordered them rightly 83% of the time. Through a layer of h-BN it was many orders of magnitude under the one measurement, whose transferred sheet may not have been in clean contact. We found no usable measurement for a conducting liner, a residue or a compound's join."], "members": [{"member": "Cl", "note": "It has 6.7 per nm². From the bottom up, the repeat's layers of atoms around the Cl are 5 Ru + 5 Si / 4 Cl + 1 Ru + 1 Si / 1 Si / 5 Ru + 4 Si, with 2.4, 1.8 and 0.7 Å between their mean heights. The plane there that the fewest bonds between the leads' atoms cross has 14% as many as in the lower crystal, counting a bond as fading from 2.6 to 2.9 Å. Other forms, in r²SCAN: 15.4 (0.02 J/m² higher) and 5.92 (0.03 J/m² higher).", "r²SCAN": 7.9, "PBEsol": 6.53, "LAK": 9.15}, {"member": "F", "note": "It has 6.7 per nm². From the bottom up, the repeat's layers of atoms around the F are 5 Ru + 5 Si / 5 Ru + 4 Si / 3 Ru + 3 Si + 1 F (over 0.6 Å) / 3 F + 1 Si / 3 Ru + 3 Si / 5 Ru + 5 Si, with 2.0, 1.9, 1.1, 1.1 and 2.0 Å between their mean heights. The plane there that the fewest bonds between the leads' atoms cross has 46% as many as in the lower crystal, counting a bond as fading from 2.6 to 2.9 Å. Other forms, in r²SCAN: 6.65 (0.01 J/m² higher) and 6.69 (0.04 J/m² higher).", "r²SCAN": 6.95, "PBEsol": 6.15, "LAK": 7.21}, {"member": "O", "note": "It has 6.7 per nm². From the bottom up, the repeat's layers of atoms around the O are 5 Ru + 5 Si / 5 Ru + 4 Si / 5 Si + 3 Ru + 2 O (over 1.2 Å) / 2 O / 5 Ru + 4 Si / 5 Ru + 5 Si, with 2.0, 2.0, 1.1, 1.3 and 2.0 Å between their mean heights. The plane there that the fewest bonds between the leads' atoms cross has 55% as many as in the lower crystal, counting a bond as fading from 2.6 to 2.9 Å. Other forms, in r²SCAN: 4.68 (0.04 J/m² higher) and 6.18 (0.05 J/m² higher).", "r²SCAN": 7.16, "PBEsol": 6.02, "LAK": 7.84}], "agreement": {"margin": 0.02, "all methods": {"on_each_member's_sign": {"agree": 3, "disagree": 0}, "on_each_pair's_order": {"agree": 2, "disagree": 1}}, "PBEsol against r²SCAN": {"on_each_member's_sign": {"agree": 3, "disagree": 0}, "on_each_pair's_order": {"agree": 2, "disagree": 1}, "mean_difference": -1.1, "mean_absolute_difference_as_percent_of_the_mean_size": 15.0, "mean_absolute_difference_in_changes_between_members_as_percent_of_their_mean_size": 60.0}, "LAK against r²SCAN": {"on_each_member's_sign": {"agree": 3, "disagree": 0}, "on_each_pair's_order": {"agree": 3, "disagree": 0}, "mean_difference": 0.73, "mean_absolute_difference_as_percent_of_the_mean_size": 10.0, "mean_absolute_difference_in_changes_between_members_as_percent_of_their_mean_size": 104.2}}}, {"quantity": "the least work of separation that was found, with the foreign atoms free to take either face, in J/m²", "methods_and_checks": ["Plane-wave DFT, at 0 K, with the other methods as single points. A join with foreign atoms is in the lowest form that was found with the conductors' faces free to rearrange, and not as a process would leave it. Leads of one conductor are aligned or twinned, so their clean join has no ordinary grain boundary and little or no resistance, whereas two conductors' has its own. Its values can differ twofold between nearly tied forms, or between repeats. The work of separation is the least that was found for a cut at the join, with the foreign atoms free to take any place on either face, so a fast crack may need more. The leads' atoms only relax after each such move, though that can rebuild a face. None comes from or goes to the bulk on parting, so the faces keep any vacancies of the join. Works of adhesion missed our lab check, on 12 similar pairs, nearly all with Cu. Clean cells at 0 K differed from the measurements, most of which were made hot, by 99% of their size on average (10 too high)."], "members": [{"member": "Cl", "note": "It has 6.7 per nm². From the bottom up, the repeat's layers of atoms around the Cl are 5 Ru + 5 Si / 4 Cl + 1 Ru + 1 Si / 1 Si / 5 Ru + 4 Si, with 2.4, 1.8 and 0.7 Å between their mean heights. The plane there that the fewest bonds between the leads' atoms cross has 14% as many as in the lower crystal, counting a bond as fading from 2.6 to 2.9 Å. On parting, 1 Ru of the leads moved by over 1 Å (up to 1.1), and the work includes whatever that rebuilding gains. A small or negative work, as in RPBE, is unsure, since these methods have no long-range dispersion and only r²SCAN relaxed the gap.", "r²SCAN": 0.61, "PBEsol": 0.82, "RPBE": 0.09}, {"member": "F", "note": "It has 6.7 per nm². From the bottom up, the repeat's layers of atoms around the F are 5 Ru + 5 Si / 5 Ru + 4 Si / 3 Ru + 3 Si + 1 F (over 0.6 Å) / 3 F + 1 Si / 3 Ru + 3 Si / 5 Ru + 5 Si, with 2.0, 1.9, 1.1, 1.1 and 2.0 Å between their mean heights. The plane there that the fewest bonds between the leads' atoms cross has 46% as many as in the lower crystal, counting a bond as fading from 2.6 to 2.9 Å. On parting, 1 Ru + 1 Si of the leads moved by over 1 Å (up to 2.8), and the work includes whatever that rebuilding gains.", "r²SCAN": 2.03, "PBEsol": 2.1, "RPBE": 1.33}, {"member": "O", "note": "It has 6.7 per nm². From the bottom up, the repeat's layers of atoms around the O are 5 Ru + 5 Si / 5 Ru + 4 Si / 5 Si + 3 Ru + 2 O (over 1.2 Å) / 2 O / 5 Ru + 4 Si / 5 Ru + 5 Si, with 2.0, 2.0, 1.1, 1.3 and 2.0 Å between their mean heights. The plane there that the fewest bonds between the leads' atoms cross has 55% as many as in the lower crystal, counting a bond as fading from 2.6 to 2.9 Å. On parting, 2 Si of the leads moved by over 1 Å (up to 1.7), and the work includes whatever that rebuilding gains.", "r²SCAN": 2.15, "PBEsol": 2.37, "RPBE": 1.47}], "agreement": {"margin": 0.05, "all methods": {"on_each_member's_sign": {"agree": 3, "disagree": 0}, "on_each_pair's_order": {"agree": 3, "disagree": 0}}, "PBEsol against r²SCAN": {"on_each_member's_sign": {"agree": 3, "disagree": 0}, "on_each_pair's_order": {"agree": 3, "disagree": 0}, "mean_difference": 0.167, "mean_absolute_difference_as_percent_of_the_mean_size": 10.4, "mean_absolute_difference_in_changes_between_members_as_percent_of_their_mean_size": 9.7}, "RPBE against r²SCAN": {"on_each_member's_sign": {"agree": 3, "disagree": 0}, "on_each_pair's_order": {"agree": 3, "disagree": 0}, "mean_difference": -0.633, "mean_absolute_difference_as_percent_of_the_mean_size": 39.7, "mean_absolute_difference_in_changes_between_members_as_percent_of_their_mean_size": 11.7}}}]}